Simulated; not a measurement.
{"formula": "RbSn2(PO4)3", "space_group": "R-3", "property": "effective masses", "method": {"name": "r²SCAN without spin–orbit coupling or phonons, as the bare bands' conductivity masses, averaged over each edge's carriers at 300 K", "program": "The DFT code and BoltzTraP2 26.3.1", "known_error": "We have no test on bands as narrow as its holes', whose masses depend strongly on the functional, and whose real carriers often hop as small polarons, while in our tests the electrons' masses of 12 semiconductors were 8% off HSE06's."}, "notes": ["A carrier's mass is the harmonic mean over directions.", "The distance to the next band is the least at one k-point, among the states within 0.1 eV of the edge.", "Coordinates of k are in the reciprocal axes of the conventional cell.", "The remaining notes are on the crystal's structure and ground state.", "The gap in r²SCAN is typically 20 to 30% too narrow, by our tests."], "structure": {"cell": {"a": 8.332, "c": 24.115}, "sites": [["Rb", "3a", 0, 0, 0], ["Rb", "3b", 0, 0, 0.5], ["Sn", "6c", 0, 0, 0.1493], ["Sn", "6c", 0, 0, 0.3443], ["P", "18f", 0.0017, 0.2894, 0.2505], ["O", "18f", 0.0299, 0.8265, 0.0955], ["O", "18f", 0.0392, 0.2174, 0.1965], ["O", "18f", 0.0743, 0.8557, 0.3964], ["O", "18f", 0.0896, 0.8593, 0.7042]], "relaxed_in": "r²SCAN", "starting_structure": "a measured one from the Crystallography Open Database"}, "values": {"electron_mass_mₑ": 0.53, "electron_masses_by_direction_mₑ": {"in the ab plane": 0.55, "along c": 0.5}, "electron_density_of_states_mass_mₑ": 0.52, "effective_density_of_conduction_states_at_300_K_per_cm3": 9.5e+18, "conduction_bottom_at": "Γ", "distance_to_the_next_conduction_band_eV": 0.74, "hole_mass_mₑ": 19, "hole_masses_by_direction_mₑ": {"in the ab plane": 21, "along c": 17}, "hole_density_of_states_mass_mₑ": 23, "effective_density_of_valence_states_at_300_K_per_cm3": 2.7e+21, "valence_top_at": "zone-boundary point k = (0, 0.5, 1)", "distance_to_the_next_valence_band_eV": 0.0}, "ground_state": {"method": "r²SCAN", "program": "dft", "energy_above_hull_meV_per_atom": 0, "magnetic_order": "none"}, "notes_on_the_results": {"notes": ["The valence band comes within 0.02 eV of its top at Γ too."]}, "run_times": {"this_property": ["r²SCAN single point with band energies, 5 runs (36 atoms, 25 k-points): from 12 s (bands at 19 k-points) to 90 s (bands at 320 k-points) on 16 vCPUs (AMD EPYC), summing to 3.8 min.", "r²SCAN single point with band energies, 2 runs (36 atoms, 25 k-points): 13 s (bands at 1 k-point) and 15 s (bands at 3 k-points) on 4 vCPUs (AMD EPYC).", "BoltzTraP2, band interpolation and Boltzmann transport (36 atoms, 13 bands, 247 irreducible k-points): 11 s on 4 vCPUs (AMD EPYC).", "Together these used 64 vCPU-minutes."]}}